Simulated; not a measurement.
{"step": "H2* → 2 H*", "covered_by": "(EtCp)*, 4 in the cell, or 2.2 a nm²", "abbreviations": {"EtCp": "ethylcyclopentadienyl, C7H9"}, "face": "Ir(211)", "about": "Part of a network of reactions for the thermal atomic layer deposition of Ir on itself. The slab was cut from the crystal at rev-vdW-DF2's lattice (a = 3.859 Å), and is 8.5 Å thick, with its lowest 50% of atoms held. It has (111) terraces three atoms wide, between (100) steps. In rev-vdW-DF2's tests of this slab with Cl, CO and an adatom, a finer k-mesh than the energies' moved an energy of adsorption by up to 0.008 eV (0.4%), a wider cell (where the site was the same) by 0.009 eV (0.5%), and more held layers by 0.02 eV (1.2%), where the percentages are of those energies' mean size.", "method": "Plane-wave PAW DFT in our DFT code. rev-vdW-DF2 made the structures and vibrations, from starts that learned potentials proposed, and r²SCAN+rVV10, optB88-vdW and RPBE are single points on those structures. optB88-vdW is close kin to rev-vdW-DF2, so their agreement shows little. RPBE has no dispersion, so it binds large fragments too weakly, to the slab and to each other. A star marks what is adsorbed. Energies are electronic, with no zero-point energy unless they say so. PET-MAD ran with D3 dispersion. The slab is Ir120, with its lowest 60 atoms held, in a cell of 1.82 nm² by 27.5 Å, with a dipole correction. Its k-mesh is 2×2 shifted for structures and 2×2 shifted for energies, which are extrapolated from a Gaussian smearing of 0.2 eV. Each energy had a search for lower electronic states. rev-vdW-DF2's also tested for a magnet, and the other methods have spin only where it found one. In a bond or a structure the slab's atoms are marked (s) and the layer's (l), and z is from the slab's highest atom under the layer alone. Atoms count as bonded within 1.22 times the sum of their covalent radii plus 0.1 Å, and hollows of different stacking aren't told apart. Wavenumbers are with the slab held still, so by the reduced mass the stretch of a bond to one of its atoms is too low, by up to about half where that atom is much the lighter. The layer is held still too, so the stretch of a heavy atom's bond to one of its light atoms can be several times too low. The layer's copies are spectators, and whatever the equation names is added to them. Every structure has that same count, which stay whole on the slab but are arranged anew, and its energy is taken against the layer alone, as its own search arranged it, which needn't be the lowest way. What is added can squeeze the spectators into the rest of a small cell, which can cost more than on a wide face at this coverage. Only a metal atom that is added, bare or in a complex, may bond to spectators, and not if one of its ligands is their like. Any other bond to one counts as another species, and so as another step. Whether such a layer would form, or last at a process's temperature, isn't tested here. Each reactant and product is at its lowest found, in a cell of its own with the whole layer. But H2* was sought by landing the free molecule, so a lower form may lie behind a barrier. A path may pass through such a form, and the values still count from the given one.", "the_layer_alone_in_rev-vdW-DF2": {"copies_by_their_bonds": {"C to 1 Ir (×4)": 2, "C to 1 Ir (×5)": 2}}, "search": "The learned potential PET-MAD began 18 scans and 40 guesses with the bonds half made, tried tops in 112 further arrangements of the spectators, and refined the lowest. DFT tried 2 of its lowest paths, and a lower one may exist. Moves between sites, of the spectators too, are taken to be faster than the step.", "known_errors": ["Against 15 barriers of small molecules on Ru, Rh, Ir and NiAl, derived from measurements (three are those of functionals that match molecular beams, one of them RPBE), the mean absolute error was 0.41 eV (46% of the mean size) in rev-vdW-DF2, 0.50 (55%) in r²SCAN+rVV10, 0.35 (39%) in optB88-vdW and 0.16 (18%) in RPBE. On average rev-vdW-DF2 put the 7 from the gas 0.56 eV (77%) too low, the 5 splittings on the surface 0.29 eV (31%) too low and the 3 recombinations 0.28 eV (22%) too high. In rev-vdW-DF2, 29 differences between them of over 0.2 eV (0.87 on average) were 58% off, and 86% had the right sign. So rev-vdW-DF2 missed our pass mark (0.2 eV and 25%, with differences under 50% off and 85% right in sign). RPBE met it. Trends between faces are barely tested. No measured case had a halogen, a precursor or a large ligand, or was on Mo or a silicide.", "That check is of clean faces. Among spectators only two values were checked, water's binding among O on Ru and CO's barrier to burning among O on Rh (with 0.44 of a layer, against the measured 0.5), and the mean absolute error was 0.18 eV (20% of the mean size) in rev-vdW-DF2, 0.33 (37%) in r²SCAN+rVV10, 0.18 (21%) in optB88-vdW and 0.27 (30%) in RPBE. These are too few for a pass.", "A lower arrangement may exist. A fragment that is no step's reactant has seldom had such a start.", "Of 161 random states and tops on covered faces, a search twice as long from another seed found one lower by over 0.1 eV for 29 (18%), by 1.12 eV at most, and only a higher one for 25. It found one for 1 of the 2 that had none.", "In 14 random cases with no spin in the narrower cells, VASP's r²SCAN+rVV10 gave the saddles' heights over their two ends within 0.008 eV of this program's on average (1.0% of their mean size), and 0.04 eV at worst."], "outcome": "The top is a saddle that was converged on DFT's forces, with a negative curvature along its mode. DFT relaxations from its two sides gave the structures before and after it. Those could stop at 0.05 eV/Å, so either may be a shelf and no true minimum. The saddle's mode hardly changes the reacting H–H distance, so it's mainly another motion, such as a turn, a slide or an approach to the slab.", "top_above_the_reactants_eV": {"covered": {"rev-vdW-DF2": 0.06, "r²SCAN+rVV10": -0.01, "optB88-vdW": 0.09, "RPBE": 0.22, "range": "0.23 eV, of values near zero (0.10 eV without RPBE)"}, "clean": {"rev-vdW-DF2": 0.1, "r²SCAN+rVV10": 0.04, "optB88-vdW": 0.12, "RPBE": 0.23}}, "top_above_the_free_molecule_eV": {"covered": {"rev-vdW-DF2": 0.0, "r²SCAN+rVV10": -0.07, "optB88-vdW": 0.0, "RPBE": 0.26, "range": "0.33 eV, of values near zero (0.07 eV without RPBE)", "signs": "differ, but only by RPBE's"}, "clean": {"rev-vdW-DF2": 0.04, "r²SCAN+rVV10": -0.03, "optB88-vdW": 0.04, "RPBE": 0.24}}, "top_above_the_products_eV": {"covered": {"rev-vdW-DF2": 1.26, "r²SCAN+rVV10": 1.42, "optB88-vdW": 1.21, "RPBE": 1.2, "range": "0.22 eV, 17% of their mean size (0.21 eV without RPBE)"}, "clean": {"rev-vdW-DF2": 1.58, "r²SCAN+rVV10": 1.8, "optB88-vdW": 1.47, "RPBE": 1.54}}, "reaction_energy_eV": {"covered": {"rev-vdW-DF2": -1.19, "r²SCAN+rVV10": -1.43, "optB88-vdW": -1.11, "RPBE": -0.97, "range": "0.46 eV, 39% of their mean size (0.32 eV without RPBE)", "signs": "agree"}, "clean": {"rev-vdW-DF2": -1.48, "r²SCAN+rVV10": -1.76, "optB88-vdW": -1.35, "RPBE": -1.31}}, "rise_of_the_top_from_the_clean_face_eV": {"rev-vdW-DF2": -0.04, "r²SCAN+rVV10": -0.03, "optB88-vdW": -0.04, "RPBE": 0.02, "range": "0.06 eV, of values near zero (0.01 eV without RPBE)", "signs": "too near zero to tell"}, "rates": {"about": "By transition-state theory, at kT/h over the highest in free energy of the top and the two sides, with no tunnelling, diffusion or count of equivalent paths. Where two fragments meet, a constant is per site, and is to be multiplied by both coverages. The adsorbate's atoms vibrate harmonically on a rigid slab, with imaginary modes and those under 50 cm⁻¹ raised to that, which understates the entropy of what is loosely bound. They leave out the layer's own vibrations and the entropy of its arrangements.", "°C": [200, 300, 400], "forward": {"rev-vdW-DF2_zero_point_change_to_the_top_eV": 0.01, "rev-vdW-DF2_prefactor_over_the_top_at_300_°C_per_s": "2.0e+11", "log10_rate_constant_per_s": {"rev-vdW-DF2": [10.5, 10.6, 10.7], "r²SCAN+rVV10": [11.3, 11.2, 11.2], "optB88-vdW": [10.2, 10.4, 10.5], "RPBE": [8.8, 9.2, 9.5], "range": [2.5, 2.0, 1.7], "range_without_RPBE": [1.1, 0.8, 0.7]}}, "backward": {"rev-vdW-DF2_zero_point_change_to_the_top_eV": -0.02, "rev-vdW-DF2_prefactor_over_the_top_at_300_°C_per_s": "9.4e+12", "log10_rate_constant_per_s": {"rev-vdW-DF2": [-0.3, 2.1, 3.8], "r²SCAN+rVV10": [-2.1, 0.6, 2.5], "optB88-vdW": [0.3, 2.6, 4.2], "RPBE": [0.4, 2.6, 4.2], "range": [2.5, 2.0, 1.7], "range_without_RPBE": [2.4, 2.0, 1.7]}}, "from_the_gas": {"about": "Of an ideal gas that is trapped at every collision, and then either leaves or takes this step, on 15 sites a nm². It assumes a free way to where the path begins, which may be a ready hole in the layer, so the real chance may be orders of magnitude lower.", "collisions_per_site_and_s_at_10_Pa": [57000.0, 52000.0, 48000.0], "log10_chance_per_collision_if_the_way_in_is_free": {"rev-vdW-DF2": [-1.6, -1.4, -1.3], "r²SCAN+rVV10": [-0.9, -0.9, -0.9], "optB88-vdW": [-1.6, -1.5, -1.4], "RPBE": [-4.4, -3.7, -3.3], "range": [3.5, 2.8, 2.4], "range_without_RPBE": [0.7, 0.6, 0.5]}}}, "in_rev-vdW-DF2": {"apart": {"H2*": "it lies clear of the slab", "H*": "H to 1 Ir"}, "along_the_path": {"before": {"eV_against_the_top_on_the_structures_mesh": -0.05, "parting_H1–H2_Å": 0.77, "bonded": "no bond to the slab"}, "top": {"eV_against_the_top_on_the_structures_mesh": 0.0, "parting_H1–H2_Å": 0.78, "bonded": "no bond to the slab"}, "after": {"eV_against_the_top_on_the_structures_mesh": -1.06, "parting_H1–H2_Å": 1.96, "bonded": "H to 1 Ir (×2)"}}, "at_the_top": {"bonds_to_the_slab_Å": "none, and the nearest contact is 2.10 Å", "own_bonds_Å": {"H1–H2": 0.78}, "bader_charge_e": -0.02, "bader_charges_e": {"H1": -0.01, "H2": -0.0}, "work_function_eV": {"the_layer_alone": 3.84, "with_it": 3.81}, "wavenumbers_cm-1": "386i 235 289 375 537 3761", "to_the_nearest_spectators_Å": ["H2–H(l) 2.18", "H1–H(l) 2.25", "H1–H(l) 2.32"], "structure_Å": "H1 0.00 0.00 1.96; H2 0.40 -0.30 2.56; H(l) 2.18 -1.55 2.40; H(l) -2.02 -0.37 2.89; H(l) 1.10 2.00 2.37"}}, "notes": ["Some of the clean face's values are from a cell of another width.", "On the clean face, the saddle's mode hardly changes the reacting H–H distance, so it's mainly another motion, such as a turn, a slide or an approach to the slab."], "doubts": ["The barrier to getting through the layer from the gas has no estimate here, and may be what limits this step.", "Some of these results are doubtful; see the notes after them."], "notes_on_the_results": {"doubts": ["In rev-vdW-DF2 4 of 5 starts of H2* on the clean face didn't stay as they were. The lowest of those became 2 H*, 1.46 eV below the given state, which may be short-lived.", "On PET-MAD 32 of 40 starts of H2* on the clean face broke up, so it may split as it lands. Its state is only the lowest that stayed whole."]}, "run_times": ["a search for a fragment's layers with the learned potential PET-MAD (280 atoms): 9,107 s on 16 vCPUs (Intel Xeon).", "anneals by molecular dynamics, and relaxations with a learned potential, and not DFT (184 atoms): 149 s on one shared H100.", "relaxations with a learned potential, and not DFT (184 atoms): 2 s on one shared H100.", "rev-vdW-DF2 relaxation of a slab in our DFT code, 4 runs (184 atoms): 539 to 1,102 s each on 16 vCPUs (AMD EPYC).", "rev-vdW-DF2 single point on a slab in our DFT code, with a search for lower electronic states, 4 runs (184 to 186 atoms): 191 to 614 s each on 16 vCPUs (AMD EPYC, Intel Xeon).", "a search for a fragment's poses with the learned potential PET-MAD (122 atoms): 395 s on 16 vCPUs (AMD EPYC).", "a search for a step's saddles with the learned potential PET-MAD, 2 runs (122 to 186 atoms): 1,055 to 4,892 s each on 16 vCPUs (AMD EPYC, Intel Xeon).", "a search for a fragment's poses among spectators with the learned potential PET-MAD (186 atoms): 1,119 s on 16 vCPUs (AMD EPYC).", "rev-vdW-DF2 search for a saddle and its ends in our DFT code, with the learned potential PET-MAD choosing the steps (186 atoms): 2,622 s on 16 vCPUs (AMD EPYC).", "r²SCAN+rVV10 single point on a slab in our DFT code, with a search for lower electronic states, 2 runs (184 to 186 atoms): 340 to 364 s each on 16 vCPUs (AMD EPYC).", "optB88-vdW single point on a slab in our DFT code, with a search for lower electronic states, 2 runs (184 to 186 atoms): 200 to 290 s each on 16 vCPUs (Intel Xeon).", "RPBE single point on a slab in our DFT code, with a search for lower electronic states, 2 runs (184 to 186 atoms): 94 to 123 s each on 16 vCPUs (AMD EPYC).", "rev-vdW-DF2 force constants of an adsorbate by finite differences in our DFT code (186 atoms): 790 s on 16 vCPUs (AMD EPYC)."]}